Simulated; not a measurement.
{"formula": "Mo2OF8", "space_group": "C2/m", "property": "Bader charges", "method": {"name": "r²SCAN+U+rVV10 (U = 2.7 eV on Mo), with Bader's analysis of the density", "program": "our DFT code", "known_error": "In our tests on over 100 crystals, our DFT code's and VASP's mean charges of an element differed by 0.01 e in the median, and by about 0.3 e at most, in perchlorates, where our DFT code's match a calculation with all the electrons."}, "notes": ["Sites are numbered by element in the order of the structure's list, and are given only where an element's atoms differ by 0.05 e or more.", "A Bader charge is not an oxidation state: in a salt it's usually smaller, and in an alloy it also counts how the atoms share the space.", "Our own script averages the atoms' charges, and gives any maximum of the density on a bond between two like atoms of a non-metal or metalloid to those atoms.", "The remaining notes are on the crystal's structure and ground state.", "r²SCAN+U+rVV10 can choose the wrong magnetic order, or give one to a crystal that really has none.", "A U can give moments to a compound with one d electron that really has none, as it does the metal SrVO₃, and VO₂, whose ions really pair."], "caution": "The crystal's structure or ground state is in some doubt; see the notes after the results.", "values": {"mean_charges_e": {"Mo": 2.89, "O": -0.93, "F": -0.61}, "charges_of_unlike_sites_e": {"F1": -0.68, "F2": -0.55, "F3": -0.59}, "mean_basin_volumes_Å3": {"Mo": 9.4, "O": 15.9, "F": 15.2}}, "structure": {"cell": {"a": 5.839, "b": 8.698, "c": 6.43, "beta": 88.72}, "sites": [["Mo", "4i", 0.1187, 0, 0.2627], ["O", "2a", 0, 0, 0], ["F", "4i", 0.191, 0, 0.5762], ["F", "4i", 0.4207, 0, 0.1902], ["F", "8j", 0.0885, 0.2108, 0.2928]], "relaxed_in": "r²SCAN+U+rVV10 (U = 2.7 eV on Mo)", "starting_structure": "a calculated one from the Alexandria database"}, "ground_state": {"method": "r²SCAN+U+rVV10", "program": "our DFT code", "energy_above_hull_meV_per_atom": 76, "magnetic_order": "ferromagnetic", "kind_of_order_is_decided_in_this_method": false}, "notes_on_the_results": {"notes": ["The basins leave out 4% of the cell, where the density is under 0.001 electrons per bohr³.", "The remaining notes are on the crystal's structure and ground state.", "The magnetic order is undecided, since the lowest states are too close to rank with confidence.", "The gap in r²SCAN+U+rVV10 may be too narrow, but a U on Mo or W can also open a gap in a crystal that is really a metal.", "A U works against bonds between atoms of Mo or W, and favours moments in their place: in our tests with r²SCAN, it removed the pairs of MoO₂'s measured structure, and took the real La₂Mo₂O₇ from 9 to 67 meV per atom above the hull. Here such atoms have moments and lie near enough to bond, so those moments, the structure and any gap may be false, and the crystal may seem more stable than it is."]}, "run_times": {"this_property": ["Our DFT code, r²SCAN+U+rVV10 single point with Bader charges (11 atoms, 240 k-points, spin-polarised): 22 s on 16 vCPUs (AMD EPYC)."]}}